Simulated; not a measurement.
{"series": "RhH(PF3)2*, on the clean faces of conductors", "what_changes": "the face", "about": "These values are gathered from the members' own records, and the series may have further members that aren't given here. A pair of members is compared in the methods that have both. The methods disagree on it if two put it in opposite orders, each by more than any stated margin, and it's otherwise too close to tell if one is within that margin. Signs are counted likewise. A percentage is null where the mean size is within the margin. Agreement between methods doesn't show that they're right.", "quantities": [{"quantity": "the energy of Rh(solid) + 6 HF(g) + 2 PH3(g) → RhH(PF3)2* + 5.5 H2(g), in eV", "methods_and_checks": ["Plane-wave PAW DFT. rev-vdW-DF2 made the structures and vibrations, from starts that learned potentials proposed, and r²SCAN+rVV10, optB88-vdW and RPBE are single points on those structures. optB88-vdW is close kin to rev-vdW-DF2, so their agreement shows little, and RPBE has no dispersion, so it binds large fragments too weakly. A star marks what is adsorbed. Each fragment is alone in its cell on a clean face, where a film that grows is crowded and rough. Energies are electronic, with no zero-point energy unless they say so. Against 9 binding energies of H, O and small molecules on Ru, Rh and Ir, derived from measurements, the mean absolute error was 0.33 eV (29% of the mean size) in rev-vdW-DF2, 0.49 (43%) in r²SCAN+rVV10, 0.33 (29%) in optB88-vdW and 0.29 (25%) in RPBE. In rev-vdW-DF2, all of them were too strong. RPBE's error is mostly that of NH₃ and two alkanes, which it binds too weakly or not at all. In rev-vdW-DF2, 7 differences between them of over 0.2 eV (0.61 on average) were 25% off, and 100% had the right sign. So rev-vdW-DF2 missed our pass mark (0.2 eV and 25%, with differences under 50% off and 85% right in sign). Trends between faces are barely tested. No measured case had a halogen, a precursor or a large ligand, or was on Mo or a compound. In all 26 whole reactions that were checked against tabulated enthalpies (of metal halides, carbonyls and RuO₄), all four methods put the way from the gaseous precursor to the film too far uphill, by a mean 1.6 to 1.9 eV a molecule (47% to 57% of the mean size). Their spread doesn't show this error, and how it's shared among the steps is unknown."], "members": [{"member": "MnP-type RhSi(011)", "rev-vdW-DF2": -5.87, "r²SCAN+rVV10": -6.66, "optB88-vdW": -6.17, "RPBE": -4.26}, {"member": "Rh(111)", "note": "It has a ligand that touches its Rh only by another atom than the usual P, which is 3.41 Å away.", "rev-vdW-DF2": -5.32, "r²SCAN+rVV10": -6.25, "optB88-vdW": -5.66, "RPBE": -3.4}, {"member": "RhAl(110)", "rev-vdW-DF2": -5.59, "r²SCAN+rVV10": -6.32, "optB88-vdW": -5.9, "RPBE": -3.87}], "agreement": {"margin": 0.05, "all methods but RPBE": {"on_each_member's_sign": {"agree": 3, "disagree": 0}, "on_each_pair's_order": {"agree": 3, "disagree": 0}}, "all methods": {"on_each_member's_sign": {"agree": 3, "disagree": 0}, "on_each_pair's_order": {"agree": 3, "disagree": 0}}, "r²SCAN+rVV10 against rev-vdW-DF2": {"on_each_member's_sign": {"agree": 3, "disagree": 0}, "on_each_pair's_order": {"agree": 3, "disagree": 0}, "mean_difference": -0.817, "mean_absolute_difference_as_percent_of_the_mean_size": 14.6, "mean_absolute_difference_in_changes_between_members_as_percent_of_their_mean_size": 36.4}, "optB88-vdW against rev-vdW-DF2": {"on_each_member's_sign": {"agree": 3, "disagree": 0}, "on_each_pair's_order": {"agree": 3, "disagree": 0}, "mean_difference": -0.317, "mean_absolute_difference_as_percent_of_the_mean_size": 5.7, "mean_absolute_difference_in_changes_between_members_as_percent_of_their_mean_size": 7.3}, "RPBE against rev-vdW-DF2": {"on_each_member's_sign": {"agree": 3, "disagree": 0}, "on_each_pair's_order": {"agree": 3, "disagree": 0}, "mean_difference": 1.75, "mean_absolute_difference_as_percent_of_the_mean_size": 31.3, "mean_absolute_difference_in_changes_between_members_as_percent_of_their_mean_size": 56.4}}}]}